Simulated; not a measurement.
{"formula": "YPd3P2", "space_group": "C2/m", "property": "Bader charges", "method": {"name": "r²SCAN, with Bader's analysis of the density", "program": "our DFT code", "known_error": "In our tests on over 100 crystals, our DFT code's and VASP's mean charges of an element differed by 0.01 e in the median, and by about 0.3 e at most, in perchlorates, where our DFT code's match a calculation with all the electrons."}, "notes": ["Sites are numbered by element in the order of the structure's list, and are given only where an element's atoms differ by 0.05 e or more.", "A Bader charge is not an oxidation state: in a salt it's usually smaller, and in an alloy it also counts how the atoms share the space.", "Our own script averages the atoms' charges, and gives any maximum of the density on a bond between two like atoms of a non-metal or metalloid to those atoms.", "Electrons between the atoms, as in an electride, count as an atom's unless the density has a maximum there."], "structure": {"cell": {"a": 16.122, "b": 3.874, "c": 9.907, "beta": 107.16}, "sites": [["Y", "2a", 0, 0, 0], ["Y", "4i", 0.1465, 0, 0.7006], ["Pd", "2d", 0, 0.5, 0.5], ["Pd", "4i", 0.045, 0, 0.3289], ["Pd", "4i", 0.2326, 0, 0.3902], ["Pd", "4i", 0.3198, 0, 0.0357], ["Pd", "4i", 0.3672, 0, 0.7909], ["P", "4i", 0.2035, 0, 0.1377], ["P", "4i", 0.3672, 0, 0.5483], ["P", "4i", 0.4624, 0, 0.199]], "relaxed_in": "r²SCAN", "starting_structure": "a calculated one from the Alexandria database"}, "values": {"mean_charges_e": {"Y": 1.83, "Pd": -0.25, "P": -0.54}, "charges_of_unlike_sites_e": {"Pd1": -0.31, "Pd2": -0.21, "Pd3": -0.27, "Pd4": -0.28, "Pd5": -0.21, "P1": -0.44, "P2": -0.31, "P3": -0.87}, "mean_basin_volumes_Å3": {"Y": 14.9, "Pd": 16.7, "P": 16.8}}, "ground_state": {"method": "r²SCAN", "program": "our DFT code", "energy_above_hull_meV_per_atom": 25, "magnetic_order": "none"}, "run_times": {"this_property": ["Our DFT code, r²SCAN single point with Bader charges (18 atoms, 375 k-points): 29 s on 16 vCPUs (AMD EPYC)."]}}